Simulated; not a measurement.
{"formula": "BaCuScTe2Se", "space_group": "Cmcm", "property": "point defect", "of": {"defect": "Dy on Cu's site"}, "method": {"name": "r²SCAN+rVV10 supercell at one k-point, searched from several starting structures in PBEsol, corrected for its size, and set against HSE06's band edges, with the 4f electrons of Dy held in the core, as many as Dy³⁺ has", "program": "VASP 6.6.1, with our DFT code for the band edges and the permittivity, and pydefect 0.10.1 for the correction", "known_error": "This sort of defect wasn't checked systematically, but donors' levels deeper than 0.1 eV were 0.4 eV from measured ones on average, and anion vacancies' 0.6 eV; any level at which the 4f shell of Dy gains or loses an electron is missing, and so is any charge that needs one; formation energies were 0.5 eV off for Schottky and Frenkel pairs, nearly all in halides, and a like calculation of neutral oxygen vacancies was 0.8 eV off."}, "notes": ["Charges from +2 to 0 were calculated, in a supercell of 48 atoms whose images lie 9.6 Å apart. There, at one mean-value k-point, away from Γ, VASP relaxed ten defect structures with PBEsol, and then, with r²SCAN+rVV10, the best at each charge that the defect held. A relaxation stops, often at its first step in the second functional, once it is predicted to gain under 4 meV more in the first or 8 meV in the second, and that gain is counted. One that runs out of steps may have up to 50 meV left. The size correction (after Kumagai and Oba) uses a static permittivity of 15 to 25 by axis.", "Only the nearest neighbours are listed, so longer bonds may be left out.", "The remaining notes are on the crystal's structure and ground state.", "r²SCAN+rVV10 puts Cu's and Ag's filled d levels too high, so such a compound's gap is typically 0.6 to 1.1 eV too narrow, and can close.", "With spin–orbit coupling a gap in r²SCAN+rVV10 is usually too narrow, so it needn't be nearer the real one than the gap without."], "caution": "Some of these results are doubtful; see the notes after them.", "structure": {"cell": {"a": 4.225, "b": 14.522, "c": 10.556}, "sites": [["Ba", "4c", 0, 0.2656, 0.25], ["Cu", "4c", 0, 0.5277, 0.25], ["Sc", "4a", 0, 0, 0], ["Te", "8f", 0, 0.3652, 0.5535], ["Se", "4c", 0, 0.9393, 0.25]], "relaxed_in": "r²SCAN+rVV10", "starting_structure": "a calculated one from the Open Quantum Materials Database"}, "values": {"host_band_gap_eV": 1.01, "stable_charges": [2, 1, 0], "further_charges_may_be_stable": true, "transition_levels": [{"charges": "+2/+1", "above_valence_band_eV": 0.94, "below_conduction_band_eV": 0.07, "kind": "shallow donor"}, {"charges": "+1/0", "above_valence_band_eV": 1.0, "below_conduction_band_eV": 0.02, "kind": "shallow donor"}], "formation_energy_with_fermi_level_at_valence_band_top_eV": {"+2": 1.42, "+1": 2.37, "0": 3.36}, "formation_energy_with_fermi_level_in_mid_gap_eV": 2.44, "growth_for_these_energies": {"favours_the_defect": "most", "chemical_potentials_from_elements_at_0_K_eV": {"Dy": -4.18, "Cu": 0.0}, "in_equilibrium_with": ["elemental Cu", "solid BaCuScSe₃ from OQMD", "solid BaCuScTe₃ from OQMD", "solid BaTe from the Materials Project", "solid BaSc₂Se₄ (structure by analogy)", "solid BaDyCuSe₃ (structure by analogy)"]}}, "ground_state": {"method": "r²SCAN+rVV10", "program": "our DFT code", "energy_above_hull_meV_per_atom": 4, "magnetic_order": "none"}, "notes_on_the_results": {"notes": ["Aligned by the mean electrostatic potential, HSE06's valence-band top lies 0.36 eV below r²SCAN+rVV10's, and its conduction-band bottom 0.14 eV above r²SCAN+rVV10's, whose gap is 0.51 eV with the supercell's settings. These values leave out spin–orbit coupling, which narrows the ground state's gap by 0.14 eV. Unless it is said below, a deep level stays put while those edges move, so its depth changes by that edge's shift.", "The level (+2/+1) is shallow: no deeper state of its electron was found by a search that began in PBEsol, and a hydrogen-like model with a calculated band mass of 0.5 free-electron masses binds it by roughly 0.073 eV. The level (+1/0) is shallow: no deeper state of its electron was found by a search that began in PBEsol, and a hydrogen-like model with a calculated band mass of 0.5 free-electron masses binds it by roughly 0.018 eV.", "At a charge of +2, it has 2 Se at 2.63 Å and 2 Te at 2.88 Å, where Cu had 2 Se at 2.47 Å and 2 Te at 2.59 Å, and lies 0.3 Å off the site.", "These energies put the crystal 4 meV per atom above its competing phases of other formulas, which is within the functional's error, so it is taken as level with them, which narrows the chemical potentials' range or fixes them.", "The 4f electrons of Dy are held in the core, so any band edge, level or trapping that they would bring is left out. No run was made at a negative charge, since the search stops where PBEsol shows no level of the defect's own for more electrons, so such a state isn't ruled out."]}, "run_times": {"this_property": ["Our DFT code, r²SCAN single point, 2 runs (12 atoms): 16 s (48 k-points) and 30 s (144 k-points) on 4 vCPUs (AMD EPYC).", "Our DFT code, r²SCAN single point with band energies (12 atoms, 96 k-points, bands at 99 k-points): 16 s on 16 vCPUs (AMD EPYC).", "Our DFT code, r²SCAN single point with band energies (12 atoms, 96 k-points, bands at 8 k-points): 22 s on 4 vCPUs (AMD EPYC).", "Our DFT code, HSE06 single point with band energies (12 atoms, 81 k-points, bands at 1 k-point): 3.4 min on 16 vCPUs (AMD EPYC).", "Our DFT code, HSE06 single point (12 atoms, 81 k-points): 3.7 min on 16 vCPUs (AMD EPYC).", "Our DFT code, r²SCAN single point with band energies (12 atoms, 81 k-points, bands at 4 k-points): 14 s on 4 vCPUs (Intel Xeon).", "Our DFT code, r²SCAN DFPT Γ-point phonons, permittivity and Born charges with their ground state (12 atoms, 96 k-points, 324-point k-mesh for the density and further k-points of its own for the field's response): 3.1 min on 16 vCPUs (AMD EPYC).", "pydefect, finite-size charge corrections, 6 runs: 2 s each on 4 vCPUs (AMD EPYC), summing to 12 s.", "Its runs, timed or not, include those on the perfect crystal, and any on an element, but not those behind its hull of competing phases."]}}